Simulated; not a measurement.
{"formula": "LaCoSi2", "space_group": "R-3m", "property": "relaxed structure and formation energy", "method": {"name": "r²SCAN", "program": "dft", "known_error": "On alloys and other crystals with few anions or none in our tests, it missed measured formation enthalpies by 0.05 eV per atom and volumes by 1.5% on average. Its competing phases and elements may have used one too. Put on one zero, their energies agreed within 0.13 meV per atom in nine of ten, but about one magnetic run in fifty ended in another state."}, "notes": ["A learned potential took the relaxation's first steps, and DFT finished it. No distortion of lower symmetry was looked for, except any that an order of spins or orbitals brings, so the crystal may be unstable against one.", "The hull is built from a list of measured and predicted phases of these elements, in the same method. Most of those were relaxed by a learned potential and then loosely by DFT, which in a few left the potential's cell as it was.", "In our tests the cohesive energies of 22 transition metals missed by 0.4 eV per atom on average, and a compound carries its elements' errors in proportion.", "The states at the Fermi level are averaged over about 0.1 eV.", "The formation energy is relative to double hcp La, ferromagnetic fcc Co (lower in r²SCAN than its usual form) and diamond Si.", "r²SCAN puts the magnetic metals Cr, Fe and Co too low in energy beside many of their compounds, so one that has been made can seem unstable, most of all where that element is among its competing phases. In our tests, the formation energies of CoSb, Co₂P, Zr₂Co, HfCo₂, FeGe, FeSi and Cr₃Si lay about 0.1 to 0.2 eV per atom above measured ones, but those of Pt's alloys with Cr or Fe (CrPt₃, FePt, FePt₃ and Fe₃Pt) lay about as far below."], "structure": {"cell": {"a": 3.908, "c": 16.272}, "sites": [["La", "3a", 0, 0, 0], ["Co", "3b", 0, 0, 0.5], ["Si", "6c", 0, 0, 0.2026]], "relaxed_in": "r²SCAN", "before_relaxation": {"source": "a calculated one from the Alexandria database", "space_group": "R-3m", "cell": {"a": 3.939, "c": 16.139}, "sites": [["La", "3a", 0, 0, 0], ["Co", "3b", 0, 0, 0.5], ["Si", "6c", 0, 0, 0.2035]]}}, "values": {"formation_energy_eV_per_atom": -0.705, "energy_above_hull_meV_per_atom": 0, "cohesive_energy_eV_per_atom": 5.2, "band_gap_eV": 0.0, "states_at_fermi_level_per_eV_per_atom": 0.42, "unenhanced_sommerfeld_coefficient_mJ_per_K2_per_mol_of_atoms": 1.0, "density_g_per_cm3": 5.88, "volume_Å3_per_atom": 17.94, "magnetic_order": "none", "dimensions_of_bonding": 3, "is_polar": false, "nearest_neighbours_Å": {"Co–Si": 2.33, "La–Si": 3.1}, "neighbours": {"La": "8 Si (6 at 3.10 and 2 at 3.30 Å), 6 Co at 3.53 Å and 6 La at 3.91 Å", "Co": "6 Si at 2.33 Å and 6 La at 3.53 Å", "Si": "3 Co at 2.33 Å, 3 Si at 2.54 Å and 4 La (3 at 3.10 and 1 at 3.30 Å)"}, "shortest_distances_of_other_pairs_Å": {"Co–Co": 3.91}, "lowest_mixture_of_other_formulas": [{"formula": "LaCo2Si2", "space_group": "I4/mmm", "share_of_atoms": 0.568, "formation_energy_eV_per_atom": -0.653, "structure_is_from": "the Materials Project"}, {"formula": "La6Si11", "space_group": "P2_1/c", "share_of_atoms": 0.386, "formation_energy_eV_per_atom": -0.733, "structure_is_by_analogy": true}, {"formula": "CoSi", "space_group": "P2_13", "share_of_atoms": 0.045, "formation_energy_eV_per_atom": -0.479, "structure_is_from": "the Materials Project"}], "energy_above_that_mixture_meV_per_atom": -29}, "notes_on_the_results": {"notes": ["Another structure of this formula, one from the Materials Project in space group Cmcm, lies 27 meV per atom above the crystal.", "The relaxed crystal is itself among the listed phases, one from Alexandria.", "No lower state came from starting with parallel or opposed spins."]}, "run_times": {"relaxation_and_ground_state": ["The learned potential PET-OMat, first guess at the structure, which DFT may not use (4 atoms): 12 s on 4 vCPUs (AMD EPYC).", "r²SCAN single point, 8 runs: from 7 s (4 atoms, 500 k-points, light settings) to 31 s (8 atoms, 250 k-points, spin-polarised, light settings) on 4 vCPUs (AMD EPYC), summing to 1.9 min.", "r²SCAN single point (8 atoms, 392 k-points, spin-polarised, light settings): 11 s on 16 vCPUs (AMD EPYC).", "r²SCAN relaxation (4 atoms, 675 k-points, 6 steps): 20 s on 4 vCPUs (AMD EPYC).", "r²SCAN relaxation (4 atoms, 3,136 k-points, 4 steps): 10 s on 16 vCPUs (AMD EPYC).", "r²SCAN single point with band energies (4 atoms, 700 k-points, bands at 305 k-points): 24 s on 4 vCPUs (AMD EPYC).", "Together these used 17 vCPU-minutes."]}}